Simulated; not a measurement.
{"formula": "Ba2Au12Al7", "space_group": "P-6", "property": "Mössbauer parameters", "of": {"nucleus": "197Au"}, "method": {"name": "r²SCAN", "program": "dft", "known_error": "Those of linear gold(I) were 11 to 38% too small, and those of square-planar gold(III) up to 1.9 mm/s off, most of all where the measured one is near zero."}, "notes": ["Spin–orbit coupling is left out, which can move the gradients at and beside Au. In our tests it moved some heavy elements' by next to nothing, and Bi's in Bi₂Se₃ by over half.", "Where the asymmetry is near 1, the signs and Vzz's axis say little.", "The line was fitted to shifts from −1.47 to +2.45 mm/s, so one outside that range may be further off."], "caution": "Some of these results are doubtful; see the notes after them.", "structure": {"cell": {"a": 10.3, "c": 4.426}, "sites": [["Ba", "1a", 0, 0, 0], ["Ba", "1d", "1/3", "2/3", 0.5], ["Au", "3j", 0.1585, 0.3888, 0], ["Au", "3j", 0.3745, 0.1765, 0], ["Au", "3k", 0.0202, 0.7613, 0.5], ["Au", "3k", 0.5626, 0.4268, 0.5], ["Al", "1e", "2/3", "1/3", 0], ["Al", "3j", 0.0197, 0.5505, 0], ["Al", "3k", 0.2854, 0.0118, 0.5]], "relaxed_in": "r²SCAN", "starting_structure": "a calculated one from the Alexandria database"}, "values": {"sites": {"Au1": {"isomer_shift_mm_per_s": null, "quadrupole_splitting_mm_per_s": 0.93, "Vzz_1e21_V_per_m2": 8.42, "asymmetry": 0.5, "Vzz_axis": "at right angles to c"}, "Au2": {"isomer_shift_mm_per_s": null, "quadrupole_splitting_mm_per_s": 0.73, "Vzz_1e21_V_per_m2": 6.59, "asymmetry": 0.53, "Vzz_axis": "at right angles to c"}, "Au3": {"isomer_shift_mm_per_s": null, "quadrupole_splitting_mm_per_s": -1.61, "Vzz_1e21_V_per_m2": -14.4, "asymmetry": 0.6, "Vzz_axis": "at right angles to c"}, "Au4": {"isomer_shift_mm_per_s": null, "quadrupole_splitting_mm_per_s": 1.07, "Vzz_1e21_V_per_m2": 8.79, "asymmetry": 0.97}}}, "ground_state": {"method": "r²SCAN", "program": "dft", "energy_above_hull_meV_per_atom": 83, "magnetic_order": "none"}, "notes_on_the_results": {"notes": ["The parameters are for atoms at rest. Velocities are for the γ ray of 77.3 keV. The splitting has the sign of eQVzz, for the ground level's tabulated quadrupole moment Q of +547 mb (Stone, IAEA, INDC(NDS)-0833, 2021). A site's number counts its element's sites in the structure's order.", "At Au1 the isomer shift comes out as +4.63 mm/s.", "At Au2 the isomer shift comes out as +3.21 mm/s.", "At Au2, a coarser mesh of k-points changes the quadrupole splitting by 0.04 mm/s.", "At Au3 the isomer shift comes out as +2.80 mm/s.", "At Au4 the isomer shift comes out as +3.64 mm/s.", "At Au4, a coarser mesh of k-points changes the quadrupole splitting by 0.06 mm/s.", "At Au4 the asymmetry is so near 1 that the quadrupole splitting and Vzz have no sign.", "By Löwdin's projections in the DFT code, Au1's d orbitals hold 9.63 electrons, and dxy + dx²−y² − (dxz + dyz)/2 − dz² is −0.03, with z along the axis of Vzz; Au3's d orbitals hold 9.67 electrons, and dxy + dx²−y² − (dxz + dyz)/2 − dz² is +0.03, with z along the axis of Vzz; Au4's d orbitals hold 9.63 electrons, and dxy + dx²−y² − (dxz + dyz)/2 − dz² is −0.03, with z along the axis of Vzz. These counts move charge from anions to cations, so they compare only between sites with like neighbours, and to about 0.03 electron. A positive imbalance makes Vzz more positive, but uneven p orbitals, which aren't counted, often outweigh it.", "The isomer shift is against a source in Pt, from the density at the nucleus by a straight line that is fitted to the measured shifts of 12 sites. It misses those by nearly a fifth of their range, so the shift isn't given as a value."]}, "run_times": {"this_property": ["r²SCAN single point with electric field gradients (21 atoms, 735 k-points): 3.8 min on 4 vCPUs (Intel Xeon).", "r²SCAN single point with electric field gradients on a coarser k-mesh as a check (21 atoms, 275 k-points): 81 s on 4 vCPUs (Intel Xeon).", "r²SCAN single point (21 atoms, 275 k-points): 41 s on 16 vCPUs (Intel Xeon).", "Together these used 32 vCPU-minutes."]}}